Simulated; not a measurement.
{"formula": "CdBe4Te5", "space_group": "I-4m2", "property": "band gap under pressure", "method": {"name": "r²SCAN+rVV10, from cells of slightly less and more volume with the shape and atoms relaxed, at 0 K", "program": "dft", "known_error": "In our tests of r²SCAN on nine mostly stiff crystals without moments, the gap's dE/d ln V was on average 1.0 eV from the measured one and its dE/dP 7 meV per GPa, though a soft crystal's error per GPa can be many times that."}, "notes": ["The slopes leave out spin–orbit coupling, which can change them.", "The remaining notes are on the crystal's structure and ground state.", "The gap in r²SCAN+rVV10 is typically 20 to 30% too narrow, by our tests.", "With spin–orbit coupling a gap in r²SCAN+rVV10 is usually too narrow, so it needn't be nearer the real one than the gap without."], "values": {"gap_slope_with_pressure_meV_per_GPa": -44.6, "gap_slope_with_log_volume_eV": 2.52, "least_direct_gap_slope_with_log_volume_eV": 2.52, "hydrostatic_bulk_modulus_GPa": 56.6}, "structure": {"cell": {"a": 4.074, "c": 29.612}, "sites": [["Cd", "2a", 0, 0, 0], ["Be", "4e", 0, 0, 0.2033], ["Be", "4e", 0, 0, 0.3905], ["Te", "2c", 0, 0.5, 0.25], ["Te", "4f", 0, 0.5, 0.0637], ["Te", "4f", 0, 0.5, 0.6565]], "relaxed_in": "r²SCAN+rVV10", "starting_structure": "a calculated one, made by putting other elements into a structure from the Materials Project or the Crystallography Open Database and relaxing it with the learned potential PET-OMat"}, "ground_state": {"method": "r²SCAN+rVV10", "program": "dft", "energy_above_hull_meV_per_atom": 34, "band_gap_eV": 2.1, "band_gap_with_spin_orbit_eV": 1.85, "magnetic_order": "none"}, "notes_on_the_results": {"notes": ["With 2% less and more volume (steps of 0.02 in ln V), and the shape and atoms relaxed, the pressure changes by +1.18 and −1.09 GPa, which is a bulk modulus of 56.6 GPa. Each 1% of volume changes a by 0.36% and c by 0.29%.", "The r²SCAN+rVV10 gap changes by −52 meV when squeezed and by +49 meV when stretched, so dE/d ln V is 2.52 eV and dE/dP is −44.6 meV per GPa.", "The gap stays direct, so the least direct gap has nearly the same slope."]}, "run_times": {"this_property": ["r²SCAN+rVV10 relaxation in a fixed cell, 5 runs (10 atoms, 243 k-points): from 9 s (2 steps) to 14 s (3 steps) on 16 vCPUs (AMD EPYC), summing to 59 s.", "r²SCAN+rVV10 single point with band energies, 3 runs (10 atoms, 49 k-points, bands at 34 k-points): 9 to 13 s each on 4 vCPUs (AMD EPYC), summing to 31 s.", "Together these used 18 vCPU-minutes."]}}